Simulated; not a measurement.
{"formula": "HfPd12Al3", "space_group": "P4/mmm", "property": "plasma frequency and Fermi velocity", "method": {"name": "r²SCAN", "program": "The DFT code and BoltzTraP2 26.3.1", "known_error": "In our tests on 28 metals, its plasma frequencies missed the measured ones by 13% in the median and were mostly too high, most of all in the magnets Fe and FeSn, at 1.7 and 2.6 times the measured."}, "notes": ["BoltzTraP2 interpolated the bands from 225 irreducible k-points. The sums over the Fermi surface are at 300 K, without spin–orbit coupling. The plasma frequency is Drude's, unscreened. All electrons are taken to have one mean free path λ, which isn't calculated. Correlations that make electrons heavier are left out."], "structure": {"cell": {"a": 3.92, "c": 15.458}, "sites": [["Hf", "1a", 0, 0, 0], ["Pd", "1c", 0.5, 0.5, 0], ["Pd", "1d", 0.5, 0.5, 0.5], ["Pd", "2h", 0.5, 0.5, 0.253], ["Pd", "4i", 0, 0.5, 0.1297], ["Pd", "4i", 0, 0.5, 0.3768], ["Al", "1b", 0, 0, 0.5], ["Al", "2g", 0, 0, 0.257]], "relaxed_in": "r²SCAN", "starting_structure": "a calculated one from the Alexandria database"}, "values": {"plasma_frequency_eV": 3.59, "rms_fermi_velocity_1e5_m_per_s": 3.45, "resistivity_times_mean_free_path_1e-16_ohm_m2": 15.6, "lowest_plasma_frequency_eV": 2.5, "highest_plasma_frequency_eV": 4.03, "resistivity_times_mean_free_path_along_best_axis_1e-16_ohm_m2": 13.1, "resistivity_times_mean_free_path_along_worst_axis_1e-16_ohm_m2": 25.1}, "ground_state": {"method": "r²SCAN", "program": "dft", "energy_above_hull_meV_per_atom": 32, "magnetic_order": "none"}, "notes_on_the_results": {"notes": ["The plasma frequency is 4.03 eV in the ab plane and 2.50 along c, with a root mean square of 3.59. On their own k-mesh, these sums have 0.61 states per eV and atom at the Fermi level.", "The resistivity times λ is 13.1 × 10⁻¹⁶ Ω m² in the ab plane and 25.1 along c, with a harmonic mean of 15.6."]}, "run_times": {"this_property": ["r²SCAN single point with band energies, 5 runs (16 atoms, 196 k-points): from 8 s (bands at 98 k-points) to 38 s (bands at 320 k-points) on 16 vCPUs, summing to 1.8 min.", "BoltzTraP2, band interpolation and Boltzmann transport, 3 runs (16 atoms, 11 bands): from 5 s (44 irreducible k-points) to 10 s (225 irreducible k-points) on 4 vCPUs (AMD EPYC), summing to 22 s.", "Together these used 30 vCPU-minutes."]}}